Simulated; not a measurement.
{"formula": "MgCdS2", "space_group": "P-4m2", "property": "infrared spectrum", "method": {"name": "r²SCAN, from the harmonic vibrations at Γ and the Born charges", "program": "dft", "known_error": "In our tests of r²SCAN on 200 measured infrared and Raman lines of 41 crystals, half of the frequencies were within 1.6% and nine in ten within 7%, soft ones worst, but no intensity was compared with a measurement."}, "notes": ["By symmetry, the optical modes are A1, seen in Raman spectra alone; and 2B2 + 3E, seen in both Raman and infrared spectra.", "The lines are at their harmonic, transverse frequencies. Stability away from Γ wasn't calculated. Intensities are areas, averaged over directions and for a mole of the formula as it's written. A relative one has the largest as 100, and is null where symmetry forbids the line. Brackets give the direction of the field that is absorbed. Only the main shares of the kinetic energy are given. A line with no motion named may still stretch bonds.", "The remaining notes are on the crystal's structure and ground state.", "The gap in r²SCAN is typically 20 to 30% too narrow, by our tests."], "caution": "Some of these results are doubtful; see the notes after them.", "values": {"infrared_active_lines": 5, "strongest_line_cm-1": 340, "its_intensity_km_per_mol": 455, "total_intensity_km_per_mol": 1305, "highest_polar_longitudinal_frequency_cm-1": 390, "lines": [{"frequency_cm-1": 87, "symmetry": "E (⊥ c)", "relative_intensity": 2, "raman_active": true, "kinetic_energy": "S 38%, Mg 32%, Cd 30%"}, {"frequency_cm-1": 202, "symmetry": "B2 (∥ c)", "relative_intensity": 19, "raman_active": true, "kinetic_energy": "Cd 44%, S 42%", "motion": "stretches Cd–S"}, {"frequency_cm-1": 252, "symmetry": "E (⊥ c)", "relative_intensity": 86, "raman_active": true, "kinetic_energy": "S 84%", "motion": "stretches Cd–S"}, {"frequency_cm-1": 288, "symmetry": "A1", "relative_intensity": null, "raman_active": true, "kinetic_energy": "S 100%", "motion": "stretches Cd–S"}, {"frequency_cm-1": 324, "symmetry": "B2 (∥ c)", "relative_intensity": 80, "raman_active": true, "kinetic_energy": "Mg 74%, S 26%", "motion": "stretches Mg–S"}, {"frequency_cm-1": 340, "symmetry": "E (⊥ c)", "relative_intensity": 100, "raman_active": true, "kinetic_energy": "Mg 54%, S 46%", "motion": "stretches Mg–S"}]}, "structure": {"cell": {"a": 4.086, "c": 5.744}, "sites": [["Mg", "1a", 0, 0, 0], ["Cd", "1c", 0.5, 0.5, 0.5], ["S", "2g", 0, 0.5, 0.2366]], "relaxed_in": "r²SCAN", "starting_structure": "a calculated one from the Alexandria database"}, "ground_state": {"method": "r²SCAN", "program": "dft", "energy_above_hull_meV_per_atom": 17, "magnetic_order": "none"}, "notes_on_the_results": {"notes": ["The second strongest line, at 252 cm⁻¹, is 86% as strong as the strongest, so a small error could make them change places.", "The Born charges, as means over directions and each element's atoms, are 1.93 for Mg, 2.10 for Cd and −2.01 for S.", "The remaining notes are on the crystal's structure and ground state.", "Learned potentials relaxed some other structures of this formula and put them higher, and DFT didn't calculate them, so one may still be lower."]}, "run_times": {"this_property": ["r²SCAN DFPT Γ-point phonons, permittivity and Born charges with their ground state (4 atoms, 150 k-points, 600-point k-mesh for the field's response in a reduced basis): 65 s on 4 vCPUs (AMD EPYC)."]}}